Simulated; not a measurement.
{"formula": "MnPd3", "space_group": "I4/mmm", "property": "altermagnetism and spin splitting", "method": {"name": "r²SCAN", "program": "dft", "known_error": "Its classing of a given order agreed with a second analysis for all 137 antiferromagnets in our tests, so it is as sure as the calculated order and structure."}, "notes": ["The remaining notes are on the crystal's structure and ground state.", "A crystal with this formula and space group has been made, but this one began from another, predicted structure, and needn't have the same arrangement of atoms.", "r²SCAN can give a metal moments that are too large, or that the real one lacks, and can choose the wrong order."], "values": {"is_altermagnet": false, "largest_spin_moment_within_a_sphere_μB": 4.22}, "measured": ["Measured on MnPd3 (tetragonal, I4/mmm): ordered moment 4.1 μB (for Mn, 77 K).", "Measured on Pd3Mn (phase not stated): ordered moment 4 μB (for Mn, neutron diffraction)."], "structure": {"cell": {"a": 3.909, "c": 7.81}, "sites": [["Mn", "2a", 0, 0, 0], ["Pd", "2b", 0, 0, 0.5], ["Pd", "4d", 0, 0.5, 0.25]], "relaxed_in": "r²SCAN", "starting_structure": "a calculated one from the Alexandria database"}, "ground_state": {"method": "r²SCAN", "program": "dft", "energy_above_hull_meV_per_atom": 15, "magnetic_order": "antiferromagnetic"}, "notes_on_the_results": {"notes": ["In the calculated order, spins are parallel out to 3.91 Å, and opposed in all of the Mn–Mn pairs at 4.78 Å and in none at 5.53 Å. The real crystal's pattern can be another.", "It isn't an altermagnet, since a translation takes one spin's atoms to the other's, which makes the two spins' bands the same at every k-point. None of the orders that were searched is one.", "The remaining notes are on the crystal's structure and ground state.", "The crystal lies 15 meV per atom above another structure of this formula, a measured one (COD 1523902) in space group I4/mmm too but with its atoms arranged differently."]}}